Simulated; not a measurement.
{"formula": "SrCa4Zn", "space_group": "P4/mmm", "property": "plasma frequency and Fermi velocity", "method": {"name": "r²SCAN", "program": "The DFT code and BoltzTraP2 26.3.1", "known_error": "In our tests on 28 metals, its plasma frequencies missed the measured ones by 13% in the median and were mostly too high, most of all in the magnets Fe and FeSn, at 1.7 and 2.6 times the measured."}, "notes": ["BoltzTraP2 interpolated the bands from 225 irreducible k-points. The sums over the Fermi surface are at 300 K, without spin–orbit coupling. The plasma frequency is Drude's, unscreened. All electrons are taken to have one mean free path λ, which isn't calculated. Correlations that make electrons heavier are left out.", "These are the figures of the magnetic order that is given, and can change much with that order."], "structure": {"cell": {"a": 3.83, "c": 15.676}, "sites": [["Sr", "1a", 0, 0, 0], ["Ca", "2g", 0, 0, 0.3907], ["Ca", "2h", 0.5, 0.5, 0.2037], ["Zn", "1d", 0.5, 0.5, 0.5]], "relaxed_in": "r²SCAN", "starting_structure": "a calculated one from the Alexandria database"}, "values": {"plasma_frequency_eV": 2.7, "rms_fermi_velocity_1e5_m_per_s": 4.23, "resistivity_times_mean_free_path_1e-16_ohm_m2": 33.0, "lowest_plasma_frequency_eV": 1.2, "highest_plasma_frequency_eV": 3.19, "resistivity_times_mean_free_path_along_best_axis_1e-16_ohm_m2": 24.7, "resistivity_times_mean_free_path_along_worst_axis_1e-16_ohm_m2": 101}, "ground_state": {"method": "r²SCAN", "program": "dft", "energy_above_hull_meV_per_atom": null, "magnetic_order": "antiferromagnetic"}, "notes_on_the_results": {"notes": ["The plasma frequency is 3.19 eV in the ab plane and 1.20 along c, with a root mean square of 2.70. On their own k-mesh, these sums have 0.60 states per eV and atom at the Fermi level.", "The resistivity times λ is 24.7 × 10⁻¹⁶ Ω m² in the ab plane and 101 along c, with a harmonic mean of 33.0.", "The remaining notes are on the crystal's structure and ground state.", "The spin density's absolute value adds up to 2.03 μB per formula unit, and the moments within atomic spheres, without their signs, to 0.08. Before it's relaxed, this state lies 8.7 meV per atom below the one without spin. DFT often gives a metal weak moments that the real one lacks, so this one's may not be real.", "The energy above the hull has no value, since the competing phases weren't searched for spins that no one atom holds, which could lower them too."]}, "run_times": {"this_property": ["r²SCAN single point with band energies, 5 runs (6 atoms, 392 k-points, spin-polarised): from 2.1 min (bands at 98 k-points) to 9.7 min (bands at 320 k-points) on 4 vCPUs (Intel Xeon), summing to 21 min.", "BoltzTraP2, band interpolation and Boltzmann transport, 3 runs (6 atoms, 12 bands): from 6 s (44 irreducible k-points) to 7 s (225 irreducible k-points) on 4 vCPUs, summing to 20 s.", "Together these used 87 vCPU-minutes."]}}